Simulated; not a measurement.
{"formula": "KNp(SO4)2", "space_group": "P-1", "property": "relaxed structure and formation energy", "method": {"name": "r²SCAN", "program": "dft", "known_error": "On compounds of Pa to Cm in our tests, with or without rVV10, it missed over 50 measured formation enthalpies by 0.07 to 0.08 eV per atom and 147 volumes by 2.2% on average."}, "notes": ["The values with spin–orbit coupling rest on a further run, with no atom moved and the spins started along c. All the others leave it out. With Pa to Cm we haven't tested the coupling's effect on the formation energy against measurement, and it can differ much between functionals and between programs.", "The hull is built from a list of measured and predicted phases of these elements, in the same method. Most of those were relaxed by a learned potential and then loosely by DFT, which in a few left the potential's cell as it was.", "In our tests the cohesive energies of Th to Cm missed by up to 1 eV per atom.", "A label such as S1 counts that element's sites, in the structure's order.", "Our list of phases has no other structure of this formula, so none was compared.", "A partly filled 5f shell has several states in r²SCAN, and a calculation can end in one that is up to 0.1 eV per atom above the lowest, with another gap and another ranking of the magnetic orders.", "The moments on neptunium are the spins alone, without the orbital moment, which opposes the spin and is usually as large or larger. The real moments on neptunium, and their order, may be quite different, or they may vanish.", "Neptunium has no stable isotope, so this crystal is radioactive.", "With spin–orbit coupling a gap in r²SCAN is usually too narrow, so it needn't be nearer the real one than the gap without.", "r²SCAN can choose the wrong magnetic order, or give one to a crystal that really has none."], "caution": "Some of these results are doubtful; see the notes after them.", "structure": {"cell": {"a": 5.437, "b": 7.007, "c": 8.382, "alpha": 86.26, "beta": 88.03, "gamma": 88.44}, "sites": [["K", "2i", 0.248, 0.348, 0.1808], ["Np", "2i", 0.3183, 0.1801, 0.6969], ["S", "2i", 0.224, 0.6927, 0.547], ["S", "2i", 0.2409, 0.8276, 0.0707], ["O", "2i", 0.0152, 0.716, 0.1041], ["O", "2i", 0.0275, 0.2267, 0.4794], ["O", "2i", 0.2153, 0.549, 0.6825], ["O", "2i", 0.2312, 0.9255, 0.9108], ["O", "2i", 0.2694, 0.9612, 0.199], ["O", "2i", 0.3275, 0.6107, 0.4008], ["O", "2i", 0.3911, 0.8515, 0.5793], ["O", "2i", 0.4616, 0.6963, 0.0778]], "relaxed_in": "r²SCAN", "before_relaxation": {"source": "a measured one from the Crystallography Open Database", "space_group": "P-1", "cell": {"a": 5.412, "b": 6.949, "c": 8.378, "alpha": 86.45, "beta": 88.41, "gamma": 88.55}, "sites": [["K", "2i", 0.2484, 0.3468, 0.1834], ["Np", "2i", 0.3162, 0.1805, 0.6992], ["S", "2i", 0.2239, 0.6941, 0.547], ["S", "2i", 0.2397, 0.8251, 0.0677], ["O", "2i", 0.0142, 0.7131, 0.1027], ["O", "2i", 0.0275, 0.2246, 0.4815], ["O", "2i", 0.2161, 0.5484, 0.6799], ["O", "2i", 0.2277, 0.9188, 0.9078], ["O", "2i", 0.2691, 0.9626, 0.1943], ["O", "2i", 0.3283, 0.6136, 0.4006], ["O", "2i", 0.3922, 0.853, 0.5809], ["O", "2i", 0.4605, 0.6922, 0.0752]]}}, "values": {"formation_energy_eV_per_atom": -2.196, "energy_above_hull_meV_per_atom": 0, "cohesive_energy_eV_per_atom": 5.02, "band_gap_eV": 2.1, "gap_is_direct": false, "least_direct_gap_eV": 2.12, "density_g_per_cm3": 4.88, "volume_Å3_per_atom": 13.27, "magnetic_order": "ferromagnetic", "kind_of_order_is_decided_in_this_method": false, "net_moment_μB_per_formula_unit": 4.0, "formation_energy_with_spin_orbit_eV_per_atom": -2.173, "band_gap_with_spin_orbit_eV": 1.95, "dimensions_of_bonding": 3, "is_polar": false, "nearest_neighbours_Å": {"S–O": 1.47, "Np–O": 2.45, "K–O": 2.67}, "neighbours": {"K": "10 O at 2.67 to 3.29 Å [2 more O at 3.41 to 3.47 Å]", "Np": "9 O at 2.45 to 2.78 Å [1 more O at 3.44 Å]", "S1 and S2": "4 O at 1.47 to 1.50 Å", "O1 and O8": "1 S at 1.48 to 1.49 Å, 1 Np at 2.49 to 2.55 Å and 2 K at 2.67 to 2.89 Å", "O2, O5 and O6": "1 S at 1.48 to 1.49 Å, 1 Np at 2.45 to 2.58 Å and 1 K at 2.70 to 2.83 Å", "O3": "1 S at 1.47 Å, 1 Np at 2.63 Å and 2 K at 2.83 and 3.29 Å", "O4": "1 S at 1.47 Å and 1 Np at 2.49 Å", "O7": "1 S at 1.50 Å, 2 Np at 2.58 and 2.78 Å and 1 K at 3.10 Å"}, "shortest_distances_of_other_pairs_Å": {"K–S": 3.38}, "lowest_mixture_of_other_formulas": [{"formula": "NpO(SO4)", "space_group": "C2/c", "share_of_atoms": 0.486, "formation_energy_eV_per_atom": -2.373, "structure_is_by_analogy": true}, {"formula": "K2S2O7", "space_group": "C2/c", "share_of_atoms": 0.458, "formation_energy_eV_per_atom": -1.808, "structure_is_from": "the Materials Project"}, {"formula": "NpO2", "space_group": "Fm-3m", "share_of_atoms": 0.042, "formation_energy_eV_per_atom": -3.689, "structure_is_from": "the Materials Project"}, {"formula": "S", "share_of_atoms": 0.014}], "energy_above_that_mixture_meV_per_atom": -60}, "measured": ["Measured at 100 K: a = 5.412 Å, b = 6.949 Å, c = 8.378 Å, α = 86.45°, β = 88.41° and γ = 88.55° (Cross et al., Inorganic Chemistry, 2014; COD 4340114). The relaxed volume is 1.3% larger. In the measured cell, the relaxed fractional coordinates put every atom within 0.06 Å of its measured place.", "Measured: volume 13.09 Å³/atom (100 K, diffraction)."], "notes_on_the_results": {"notes": ["DFT reaches this structure both by itself and after a learned potential has taken the relaxation's first steps. No distortion of lower symmetry was looked for, except any that an order of spins or orbitals brings, so the crystal may be unstable against one.", "The lowest orders that were compared lie within 1 meV per magnetic atom of each other, so in this method the crystal would order only below about 10 K, if at all, unless other pairs of spins couple more strongly.", "Through its 9 O, Np shares edges with 1 Np and 2 S, and corners with 5 S. Through its 4 O, S1 shares an edge with 1 Np, and corners with 3 Np. Through its 4 O, S2 shares an edge with 1 Np, and corners with 2 Np. That count leaves out K.", "The formation energy is relative to bcc K, α-Np, orthorhombic S₈ and O₂ molecules.", "The magnetic order is undecided, since the lowest states are too close to rank with confidence.", "The band gap is indirect, from a point near k = (−0.31, 0.49, 0.19) to the zone-boundary point k = (0, 0, 0.5). Both edges of the gap belong to the majority spin. The least direct gap within one spin lies at a point near k = (−0.33, 0.33, 0.25). r²SCAN puts the filled 5f levels of neptunium too high and the empty ones too low, so the real gap may be much wider than r²SCAN's, as it was by 1.5 to 2 eV in our tests of three dioxides. Here k is in the reciprocal axes of the conventional cell."]}, "run_times": {"relaxation_and_ground_state": ["The learned potential PET-OMat, first guess at the structure, which DFT may not use (24 atoms): 11 s on 4 vCPUs (Intel Xeon).", "r²SCAN single point, 23 runs (spin-polarised): from 32 s (24 atoms, 36 k-points, light settings) to 3.3 min (24 atoms, 36 k-points) on 16 vCPUs (AMD EPYC), summing to 26 min.", "r²SCAN single point (48 atoms, 72 k-points, spin-polarised): 8.7 min on 32 vCPUs (AMD EPYC).", "r²SCAN relaxation, 3 runs (24 atoms, spin-polarised): from 74 s (32 k-points, 2 steps) to 6.9 min (36 k-points, 20 steps) on 16 vCPUs (AMD EPYC), summing to 9.6 min.", "r²SCAN single point with band energies, 3 runs (24 atoms, spin-polarised): from 40 s (24 k-points, bands at 19 k-points) to 3.2 min (144 k-points, bands at 115 k-points) on 16 vCPUs (AMD EPYC), summing to 6.3 min.", "r²SCAN+SOC single point with band energies, 2 runs (24 atoms, 24 k-points): 2.8 min (bands at 19 k-points) and 23 min (with a search for the band edges over many further k-points) on 16 vCPUs (AMD EPYC).", "Together these used 23 vCPU-hours."]}}